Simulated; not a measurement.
{"material": "amorphous SiO₂/largely crystalline HfO₂ with an oxide layer of 50% Eu and 50% Nb", "family": "dipole layers between amorphous silica and largely crystalline hafnia", "design": {"dopant": "Eu", "codopant": "Nb", "share": 50}, "added_cations_1e14_per_cm2": {"Eu": 3.63, "Nb": 3.63}, "method": "Learned potentials made this structure. NEP89 quenched the two films, and PET-MAD relaxed them, and then, with every mass set to 25 u, melted the middle of the stack at 5000 K, held it at 3200 K for 4.5 ps, cooled it to 1400 K in 9 ps and then to 100 K, and relaxed it. r²SCAN in VASP at 420 eV (PAW, Γ point, dipole correction) then relaxed it for up to 12 steps, towards 0.12 eV/Å. Atoms tagged 0 stayed where the potentials put them, and those tagged 2 moved as one body. A threshold shift is the vacuum step of a blank, which is the same stack with a layer of HfO₂, less this stack's. The learned potential is poor for open 4f shells, so it melted Y in place of Eu, and only the DFT relaxation tells the two apart. There Eu is trivalent, with its 4f electrons held in the core, so their levels are left out of the gap. Our DFT code has no PAW file of Eu, Gd or Yb with 4f in the core, so VASP calculated these cells. The undoped ones are our DFT code's.", "check_against_measurements": "This method missed its check: for six elements, differences between mean shifts were 0.32 V off, where 0.25 was allowed and predicting no change gives 0.44. That supports a large change's direction, and not its size. The other quantities are unchecked. No measured shift was compared for Eu. No measured shift was compared for Nb.", "limits": "There is no silicon channel, gate metal or fixed charge, and the layer was put at the interface by hand. The potentials have no explicit long-range electrostatics. PET-MAD's energies favour large dipoles more than r²SCAN's do, so it probably exaggerates differences between layers. The slab's free faces can set its gap. The melt's height is fixed by an assumed volume for each oxide, which the added thickness mostly repeats.", "note": "This is one small glass. Its step scatters from glass to glass by 0.6 to 1.2 V, depending on the layer, so only the mean of many is a prediction. A state's shares are of its weight inside VASP's PAW spheres, and another division would give other shares.", "zero_of_the_shifts": "The blank only adds HfO₂ to HfO₂, which should shift nothing, yet its vacuum step lies 0.26 ± 0.05 V from that of the stack with no layer, for an unknown cause. So the zero of these shifts is unsure by about that much, and those from the blank were mostly more negative than the measured ones. This layer's mean shift is negative from the blank and positive from the stack with no layer, so the calculation doesn't show which way it moves a threshold.", "threshold_shift_of_all_cells_V": {"mean": -0.213, "standard_error": 0.067, "cells": 127, "mean_from_the_stack_with_no_layer": 0.052}, "r2SCAN": {"vacuum_step_hafnia_less_silica_eV": -0.728, "slab_gap_eV": 2.976, "highest_filled_state_shares": {"O": 0.89, "Si": 0.0, "Hf": 0.03, "Eu": 0.08, "Nb": 0.0}, "lowest_empty_state_shares": {"O": 0.15, "Si": 0.0, "Hf": 0.06, "Eu": 0.03, "Nb": 0.75}, "threshold_shift_V": -1.113, "largest_force_left_eV_per_angstrom": 0.177, "dopants": {"Eu": {"effective_coordination_number": 5.17, "oxygen_bond_angstrom": 2.293, "share_of_its_oxygens_on_Si": 0.24, "share_of_its_oxygens_on_Hf": 0.62}, "Nb": {"effective_coordination_number": 4.68, "oxygen_bond_angstrom": 1.947, "share_of_its_oxygens_on_Si": 0.21, "share_of_its_oxygens_on_Hf": 0.58}}, "Si_O_Si_bridges": 43, "oxygens_on_one_Si": 10, "O_O_bonds": 0}, "structure_from_the_learned_potentials": {"cell_angstrom": [10.5, 10.5, 30.0], "elements": "O Si O Si O O Si Si O Si O Si O O O O Si O O O O Si Si O O O Si O O O O O Si O O O O Si O O O O Si O O Si Si Si O O O Si O O Si O O O O O O Si Si O O O O O Si Si Si Si O Hf O O Hf O O O Hf Hf O O O Hf O Hf O Hf O O Hf O O O O Hf O O O O O Hf Hf O O Hf Hf O O Hf Hf O Hf O O Hf O O O O O O O O Hf O Hf O Hf O O O O O O Hf O O O Hf Hf Hf O O O O O Eu Nb Eu Nb Eu O O O Nb O O Eu O O O O O Nb O", "tags": "001110000111110001010111100110010101011101101011111100110110000000000011112222222112121111212222121111112121222222222121111222211122121211112111111111111111111111111111", "positions_angstrom": [[10.264, 2.8, 5.597], [2.263, 7.018, 7.141], [5.182, 5.258, 12.396], [7.004, 2.358, 16.743], [3.402, 6.539, 11.094], [3.798, 2.827, 8.386], [10.419, 5.594, 7.637], [8.931, 3.667, 6.106], [3.517, 6.931, 6.138], [6.638, 5.371, 11.672], [6.246, 2.616, 9.72], [4.614, 2.558, 9.759], [0.455, 4.677, 16.853], [4.298, 1.028, 10.228], [2.628, 7.058, 8.722], [5.298, 7.05, 7.962], [6.586, 6.3, 8.554], [7.32, 1.476, 11.935], [7.691, 7.498, 8.619], [9.163, 6.467, 10.704], [1.378, 5.684, 6.958], [0.683, 1.082, 12.532], [5.124, 10.135, 9.942], [8.915, 2.458, 9.998], [0.591, 0.299, 11.106], [4.754, 1.205, 6.445], [3.985, 2.627, 6.782], [3.635, 8.764, 13.192], [5.141, 0.56, 13.33], [5.816, 10.239, 8.415], [1.142, 0.468, 6.227], [4.082, 8.898, 9.997], [9.658, 3.0, 8.667], [6.173, 9.866, 11.136], [2.437, 2.69, 6.233], [1.404, 3.676, 14.502], [10.167, 6.987, 8.413], [9.292, 6.317, 12.318], [4.057, 3.771, 10.659], [7.644, 6.235, 12.687], [7.506, 3.908, 5.319], [1.595, 8.398, 10.769], [7.491, 2.589, 10.788], [3.308, 9.922, 7.537], [0.599, 2.664, 12.197], [5.055, 7.336, 6.375], [0.558, 9.561, 10.116], [9.084, 7.508, 9.47], [6.366, 5.881, 10.129], [10.078, 0.55, 13.53], [9.555, 8.957, 10.002], [3.754, 5.028, 11.62], [1.452, 8.335, 6.633], [1.031, 9.946, 8.634], [2.99, 7.747, 10.114], [7.448, 9.828, 13.563], [5.306, 8.948, 6.151], [2.374, 4.643, 12.324], [7.466, 4.003, 11.563], [5.923, 6.235, 5.509], [10.247, 4.506, 8.819], [1.723, 9.815, 7.212], [6.281, 4.722, 6.081], [6.855, 5.044, 7.57], [4.933, 3.802, 6.153], [8.547, 2.899, 7.488], [9.44, 5.187, 6.416], [0.447, 2.175, 8.082], [0.943, 2.064, 6.512], [4.836, 10.209, 7.11], [6.551, 0.161, 12.54], [1.017, 4.016, 12.973], [3.95, 2.174, 19.543], [8.992, 0.606, 15.215], [0.609, 6.409, 24.617], [0.604, 8.851, 24.679], [9.359, 2.463, 24.256], [2.355, 6.458, 22.658], [4.104, 6.408, 24.616], [2.356, 1.21, 22.674], [2.355, 7.704, 24.248], [5.05, 6.46, 17.216], [6.129, 8.181, 19.472], [9.355, 9.183, 22.865], [3.886, 6.741, 19.021], [5.858, 2.463, 24.256], [4.303, 10.357, 21.023], [3.896, 1.55, 17.477], [8.321, 9.483, 16.213], [2.554, 3.163, 20.538], [5.852, 6.462, 22.658], [2.207, 0.816, 13.103], [0.608, 5.045, 23.14], [2.356, 3.928, 22.859], [7.607, 8.851, 24.681], [0.606, 3.607, 24.675], [9.084, 8.389, 19.792], [9.356, 7.706, 24.249], [7.66, 5.562, 20.862], [0.584, 5.263, 21.119], [3.996, 7.742, 21.1], [4.001, 5.054, 16.28], [2.217, 4.579, 19.322], [2.485, 6.264, 20.48], [4.106, 10.297, 23.157], [0.403, 10.382, 21.104], [9.359, 6.458, 22.662], [9.572, 6.601, 20.555], [7.607, 10.299, 23.159], [5.858, 3.933, 22.861], [7.607, 1.165, 24.633], [2.357, 2.46, 24.257], [0.606, 10.297, 23.157], [9.36, 3.929, 22.857], [7.61, 5.045, 23.138], [0.61, 1.164, 24.633], [4.104, 8.849, 24.677], [9.54, 1.386, 20.562], [4.107, 1.163, 24.632], [1.755, 9.123, 14.869], [4.089, 4.958, 21.091], [5.298, 0.106, 18.676], [0.953, 2.19, 20.027], [5.857, 9.187, 22.869], [7.61, 3.608, 24.671], [5.857, 1.214, 22.674], [5.855, 7.705, 24.248], [6.484, 3.08, 20.08], [4.211, 8.961, 19.425], [5.378, 2.461, 16.687], [4.106, 5.044, 23.14], [2.355, 9.183, 22.866], [0.967, 7.531, 20.107], [9.357, 1.21, 22.676], [6.414, 7.076, 16.021], [7.604, 6.41, 24.611], [4.148, 8.309, 17.186], [0.421, 9.356, 19.399], [10.288, 5.078, 12.692], [7.594, 0.428, 20.748], [4.106, 3.606, 24.673], [5.686, 1.175, 20.4], [2.259, 8.754, 16.746], [5.574, 6.511, 20.489], [1.844, 6.684, 16.897], [2.175, 6.114, 14.485], [9.141, 3.153, 19.574], [3.503, 0.136, 15.993], [0.275, 8.434, 17.503], [0.348, 2.683, 17.83], [7.585, 4.211, 19.195], [7.661, 9.715, 18.413], [3.5, 10.347, 14.039], [7.823, 7.936, 14.726], [2.362, 9.758, 18.601], [10.337, 1.326, 16.343], [7.588, 3.798, 17.332], [10.34, 6.509, 17.215], [9.38, 6.687, 15.75], [7.453, 1.263, 17.816], [1.604, 7.733, 13.269], [2.442, 2.784, 17.055], [9.845, 7.602, 13.09], [6.129, 5.536, 18.73], [7.631, 2.039, 15.292], [9.684, 0.365, 18.867], [2.194, 4.879, 15.859], [9.254, 5.834, 18.682]]}, "structure_after_r2SCAN": {"cell_angstrom": [10.5, 10.5, 30.0], "elements": "O Si O Si O O Si Si O Si O Si O O O O Si O O O O Si Si O O O Si O O O O O Si O O O O Si O O O O Si O O Si Si Si O O O Si O O Si O O O O O O Si Si O O O O O Si Si Si Si O Hf O O Hf O O O Hf Hf O O O Hf O Hf O Hf O O Hf O O O O Hf O O O O O Hf Hf O O Hf Hf O O Hf Hf O Hf O O Hf O O O O O O O O Hf O Hf O Hf O O O O O O Hf O O O Hf Hf Hf O O O O O Eu Nb Eu Nb Eu O O O Nb O O Eu O O O O O Nb O", "tags": "001110000111110001010111100110010101011101101011111100110110000000000011112222222112121111212222121111112121222222222121111222211122121211112111111111111111111111111111", "positions_angstrom": [[10.264, 2.8, 5.597], [2.263, 7.018, 7.141], [5.145, 5.302, 12.383], [6.982, 2.667, 16.34], [3.253, 6.522, 11.147], [3.798, 2.827, 8.386], [10.419, 5.594, 7.637], [8.931, 3.667, 6.106], [3.517, 6.931, 6.138], [6.602, 5.394, 11.658], [6.251, 2.624, 9.647], [4.623, 2.562, 9.749], [0.495, 4.951, 16.876], [4.296, 1.028, 10.208], [2.628, 7.058, 8.722], [5.298, 7.05, 7.962], [6.586, 6.3, 8.554], [7.274, 1.526, 11.874], [7.691, 7.498, 8.619], [9.129, 6.486, 10.653], [1.378, 5.684, 6.958], [0.495, 1.186, 12.504], [5.114, 10.122, 9.945], [8.91, 2.465, 9.986], [0.56, 0.372, 11.081], [4.754, 1.205, 6.445], [3.985, 2.627, 6.782], [3.467, 9.03, 12.864], [5.036, 0.757, 13.232], [5.816, 10.239, 8.415], [1.142, 0.468, 6.227], [4.099, 8.858, 9.982], [9.658, 3.0, 8.667], [6.138, 9.884, 11.168], [2.437, 2.69, 6.233], [1.228, 3.813, 14.536], [10.167, 6.987, 8.413], [9.26, 6.412, 12.26], [4.115, 3.8, 10.634], [7.627, 6.262, 12.642], [7.506, 3.908, 5.319], [1.564, 8.434, 10.725], [7.474, 2.626, 10.74], [3.308, 9.922, 7.537], [0.333, 2.776, 12.219], [5.055, 7.336, 6.375], [0.533, 9.611, 10.115], [9.084, 7.545, 9.446], [6.326, 5.906, 10.119], [9.878, 0.576, 13.438], [9.535, 8.996, 9.98], [3.714, 5.007, 11.63], [1.452, 8.335, 6.633], [1.031, 9.946, 8.634], [2.963, 7.748, 10.123], [7.318, 10.033, 13.632], [5.306, 8.948, 6.151], [2.38, 4.447, 12.3], [7.436, 4.035, 11.516], [5.923, 6.235, 5.509], [10.247, 4.506, 8.819], [1.723, 9.815, 7.212], [6.281, 4.722, 6.081], [6.855, 5.044, 7.57], [4.933, 3.802, 6.153], [8.547, 2.899, 7.488], [9.44, 5.187, 6.416], [0.447, 2.175, 8.082], [0.943, 2.064, 6.512], [4.836, 10.209, 7.11], [6.454, 0.287, 12.525], [0.944, 4.072, 12.973], [3.9, 2.492, 19.419], [8.769, 0.792, 15.129], [0.595, 6.778, 24.462], [0.589, 9.219, 24.523], [9.344, 2.831, 24.1], [2.34, 6.827, 22.503], [4.09, 6.776, 24.46], [2.341, 1.579, 22.519], [2.34, 8.073, 24.092], [4.965, 6.718, 17.094], [6.135, 8.528, 19.408], [9.341, 9.552, 22.71], [3.891, 7.11, 18.914], [5.843, 2.831, 24.101], [4.291, 10.703, 20.888], [3.89, 1.793, 17.379], [8.346, 9.57, 16.129], [2.512, 3.519, 20.38], [5.838, 6.831, 22.502], [2.033, 1.083, 13.102], [0.594, 5.414, 22.985], [2.341, 4.297, 22.704], [7.592, 9.219, 24.525], [0.592, 3.976, 24.52], [9.119, 8.724, 19.668], [9.341, 8.075, 24.093], [7.645, 5.881, 20.732], [0.57, 5.618, 20.974], [3.996, 8.091, 20.977], [4.019, 5.173, 16.317], [2.259, 4.964, 19.196], [2.482, 6.628, 20.342], [4.091, 10.666, 23.001], [0.405, 10.721, 20.953], [9.344, 6.827, 22.506], [9.556, 6.921, 20.418], [7.593, 10.667, 23.003], [5.843, 4.302, 22.706], [7.593, 1.534, 24.478], [2.342, 2.829, 24.101], [0.591, 10.666, 23.002], [9.345, 4.297, 22.702], [7.595, 5.413, 22.982], [0.595, 1.532, 24.478], [4.09, 9.218, 24.521], [9.548, 1.726, 20.426], [4.093, 1.532, 24.477], [1.826, 9.264, 14.762], [4.094, 5.33, 20.958], [5.368, 0.493, 18.567], [0.902, 2.572, 19.914], [5.843, 9.556, 22.714], [7.595, 3.976, 24.516], [5.842, 1.583, 22.519], [5.841, 8.073, 24.092], [6.422, 3.403, 19.796], [4.251, 9.307, 19.337], [5.362, 2.628, 16.484], [4.091, 5.413, 22.984], [2.34, 9.552, 22.71], [0.951, 7.839, 19.897], [9.342, 1.578, 22.52], [6.302, 7.189, 15.827], [7.59, 6.779, 24.456], [4.194, 8.623, 17.067], [0.435, 9.69, 19.268], [10.368, 5.284, 12.655], [7.583, 0.841, 20.58], [4.091, 3.974, 24.517], [5.655, 1.555, 20.303], [2.321, 9.082, 16.661], [5.563, 6.839, 20.363], [1.906, 6.973, 16.723], [2.355, 6.153, 14.332], [9.071, 3.405, 19.362], [3.406, 0.39, 15.927], [0.348, 8.773, 17.378], [0.199, 2.804, 17.566], [7.577, 4.562, 18.945], [7.655, 10.009, 18.267], [3.356, 10.537, 13.909], [7.824, 8.055, 14.612], [2.408, 10.107, 18.508], [10.326, 1.414, 16.032], [7.522, 4.053, 17.088], [10.41, 6.826, 17.134], [9.513, 6.88, 15.595], [7.656, 1.438, 17.137], [1.558, 7.778, 13.188], [2.413, 3.001, 16.962], [9.751, 7.756, 12.966], [6.127, 5.921, 18.574], [7.592, 2.454, 14.861], [9.713, 0.718, 18.712], [2.206, 5.031, 15.829], [9.208, 6.144, 18.565]]}, "run_times": ["melt and quench of 2 cells with the learned potential PET-MAD, 64 runs (168 atoms): 2,501 to 6,194 s each on 4 vCPUs (AMD EPYC, Intel Xeon).", "r²SCAN relaxation in VASP, 128 runs (168 atoms): 1,434 to 18,487 s each on 16 vCPUs (AMD EPYC, Intel Xeon).", "HSE06 single point in VASP, 4 runs (168 atoms): 1,682 to 2,807 s each on 16 vCPUs (AMD EPYC, Intel Xeon)."]}